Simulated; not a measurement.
{"formula": "Y5Ge3C", "space_group": "P6_3/mcm", "property": "orbital make-up of the electronic states", "method": {"name": "r²SCAN, with Löwdin's projections of the states", "program": "our DFT code", "known_error": "In our tests on 61 crystals, our DFT code and VASP agreed within 0.05 eV on a centre and 1 point on a share nine times in ten, but another choice of orbitals often changes a share by 10 to 60% of itself, and typically moves a centre by 0.1 eV, or by 0.3 for an early metal's d and 0.7 for a metal's p."}, "notes": ["Our DFT code projects the states on free atoms' orbitals, made orthogonal by Löwdin's method, and our own script averages over energy, so counts and shares are approximate.", "A shell's centre is the mean energy of the middle 80% of its filled states, over all its element's atoms, and its marks are the means around their 10% and 90% points. Its count includes its share of the bonds, so a formally empty shell has one too.", "Energies are from the Fermi level, and states are counted down to −17 eV. A shell may have gaps between its marks, so its centre is a mean and needn't be a level. Weight in a distant band can pull a mark far out, and the centre too.", "Densities of states are of both spins, and are converged to about 5%, except beside narrow peaks and in dips. Those at the Fermi level are averaged over about 0.1 eV, so beside a steep edge they take in its tail.", "The rest of the states lies in shells that aren't named, such as most elements' outer s, or in no orbital, as between the atoms. Most metals' empty p shells aren't projected on, so their neighbours' counts and shares take in part of that weight.", "The d shell of Y is wide enough to take in part of the neighbours' states, so its weight in the filled states and at the Fermi level can be too high."], "structure": {"cell": {"a": 8.479, "c": 6.523}, "sites": [["Y", "4d", "1/3", "2/3", 0], ["Y", "6g", 0.2205, 0, 0.25], ["Ge", "6g", 0.5892, 0, 0.25], ["C", "2b", 0, 0, 0]], "relaxed_in": "r²SCAN", "starting_structure": "a calculated one from the Materials Project"}, "values": {"filled_shells": {"Y 4d": {"electrons_per_atom": 1.9, "centre_eV": null, "lower_mark_eV": null, "upper_mark_eV": -0.4}, "Ge 4s": {"electrons_per_atom": 1.4, "centre_eV": -8.03, "lower_mark_eV": -8.7, "upper_mark_eV": -6.5}, "Ge 4p": {"electrons_per_atom": 3.2, "centre_eV": -1.8, "lower_mark_eV": -3.3, "upper_mark_eV": -0.5}, "C 2p": {"electrons_per_atom": 3.3, "centre_eV": -1.63, "lower_mark_eV": -2.9, "upper_mark_eV": -0.5}}, "states_at_the_fermi_level_per_eV_per_atom": 0.7, "mean_states_per_eV_per_atom_in_ranges_from_the_fermi_level": {"−1.5 to 0 eV": 0.68, "−0.3 to 0 eV": 0.65, "0 to 0.3 eV": 0.37, "0 to 1.5 eV": 0.44}, "shares_at_the_fermi_level_percent": {"Y 4d": 53, "Ge 4p": 32, "C 2p": 12, "the rest": 3}, "states_at_the_fermi_level_per_eV_per_atom_of_its_element": {"Y 4d": 0.66, "Ge 4s": 0.007, "Ge 4p": 0.66, "C 2p": 0.78}}, "ground_state": {"method": "r²SCAN", "program": "our DFT code", "energy_above_hull_meV_per_atom": 34, "magnetic_order": "none"}, "notes_on_the_results": {"notes": ["Part of Y 4d lies far down, among the s bands, which pull its lower mark down to −7.4 eV, and can pull its centre too, which comes out at −2.19 eV, so neither is given as a value.", "Within 1.5 eV of the Fermi level the density of states, per eV and atom and averaged over about 0.1 eV, is highest (1.05) at the lower end of that range. Within 1.5 eV of the Fermi level it is lowest (0.11) at +0.25 eV."]}, "run_times": {"this_property": ["Our DFT code, r²SCAN single point with density of states (18 atoms, 150 k-points, 810-point k-mesh for the density of states): 24 s on 16 vCPUs (AMD EPYC)."]}}